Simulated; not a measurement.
{"formula": "In4GaBi2", "space_group": "Cmmm", "property": "electric field gradients and quadrupole couplings", "method": {"name": "r²SCAN+rVV10", "program": "dft", "known_error": "In our tests on 74 crystals, 83 quadrupole couplings of various elements lay typically 10% from the measured ones, and within 25% four times in five, though small ones can be far off."}, "notes": ["The gradients are for atoms at rest. Vzz is the tensor's principal value of largest size. A coupling is the size of eQVzz/h, for the isotope's tabulated quadrupole moment Q (Stone, IAEA, INDC(NDS)-0833, 2021, and for Bi arXiv:2503.19488). A site's number counts its element's sites in the structure's order. The gradients are calculated with harder PAW data than usual, which can change the gradients at elements other than Bi by about a tenth.", "Spin–orbit coupling is left out, which can move the gradients at and beside In and Bi. In our tests it moved some heavy elements' by next to nothing, and Bi's in Bi₂Se₃ by over half."], "caution": "Some of these results are doubtful; see the notes after them.", "structure": {"cell": {"a": 8.967, "b": 9.955, "c": 4.334}, "sites": [["In", "4e", 0.25, 0.25, 0], ["In", "4j", 0, 0.2397, 0.5], ["Ga", "2a", 0, 0, 0], ["Bi", "4h", 0.2729, 0, 0.5]], "relaxed_in": "r²SCAN+rVV10", "starting_structure": "a calculated one from the Alexandria database"}, "values": {"sites": {"In1": {"Vzz_1e21_V_per_m2": 4.22, "asymmetry": 0.93, "isotope": "115In", "quadrupole_coupling_size_MHz": 78.7, "highest_NQR_line_MHz": 12.1}, "In2": {"Vzz_1e21_V_per_m2": 4.5, "asymmetry": 0.32, "isotope": "115In", "quadrupole_coupling_size_MHz": 84.0, "highest_NQR_line_MHz": 13.9}, "Ga": {"Vzz_1e21_V_per_m2": -1.33, "asymmetry": 0.12, "isotope": "69Ga", "quadrupole_coupling_size_MHz": 5.51, "highest_NQR_line_MHz": 2.76}, "Bi": {"Vzz_1e21_V_per_m2": 15.9, "asymmetry": 0.8, "Vzz_axis": "along b", "isotope": "209Bi", "quadrupole_coupling_size_MHz": 162, "highest_NQR_line_MHz": 25.6}}}, "ground_state": {"method": "r²SCAN+rVV10", "program": "dft", "energy_above_hull_meV_per_atom": 118, "magnetic_order": "none"}, "notes_on_the_results": {"notes": ["By Löwdin's projections, Bi's p orbital along the axis of Vzz holds 0.94 electrons, and the two across it 1.02 each on average. These counts move charge from anions to cations, so they compare only between sites with like neighbours, and to about 0.03 electron. In our tests an imbalance of under 0.2 electron followed the gradient poorly.", "At In1, In2 and Ga, a coarser mesh of k-points may change the gradient by up to a quarter, or by 0.04 × 10²¹ V/m² where it is small.", "Where the asymmetry is near 1, Vzz's sign and axis say little."]}, "run_times": {"this_property": ["r²SCAN+rVV10 single point with electric field gradients, 2 runs (7 atoms, 800 eV cutoff): 38 s (2,016 k-points) and 44 s (1,000 k-points) on 16 vCPUs (AMD EPYC).", "r²SCAN+rVV10 single point (7 atoms, 432 k-points): 18 s on 4 vCPUs (AMD EPYC).", "Together these used 23 vCPU-minutes."]}}